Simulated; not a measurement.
{"material": "amorphous Si₃N₄", "defect": "interstitial Pt", "method": "These results are calculated by density functional theory, in the hybrid HSE06 unless a key names another functional. The film is modelled by 6 periodic cells, with no surface, which were chosen from 32 for a low energy, a wide gap and few dangling bonds. First learned NEP potentials quenched them from the melt at about 20 K/ps and a chosen density, with springs against gas molecules, and the learned PET-MAD-S 1.6 annealed those. r²SCAN then aged each by keeping whichever of over 100 local disturbances lowered it, and r²SCAN+rVV10 relaxed it to zero stress. Plain r²SCAN then relaxed its atoms once more. Each site is a random hollow of a cell. The film only relaxes about the defect, and isn't melted or annealed with it, so an impurity that was there during growth may be bonded otherwise. The search can move the defect by a bond or more, and to another place at each charge. Our plane-wave PAW DFT code relaxed each charge at fixed volume and spin, first in r²SCAN (500 eV) from distorted starts and from the neighbouring charges' structures, and then in HSE06 (450 eV) from the best of those, at Γ. Spin–orbit coupling and zero-point motion are left out. Charged cells have Kumagai and Oba's correction, and vertical levels that of Gake et al., both in our own code, with the film's dielectric constants from perturbation theory in r²SCAN, at Γ in one to three of its cells.", "known_error": "In our tests, mostly on vacancies, H and main-group guests in oxides and nitrides, a site's thermodynamic level in HSE06 moved by 0.05 eV in VASP at the same structures (root mean square), by 0.2 in a cell four times as large, and by 0.2 with 60% more starts, which moved a mean of six sites by 0.1. Most hardly moved, and a few by 1 eV or more. Those starts moved HSE06's vertical levels by 0.4 eV, and formation energies in both HSE06 and r²SCAN by 0.2, apart from two sites in Si₃N₄. Where we compared them, HSE06's gaps of such cells lay from about 1.5 eV under measured ones (SiO₂ and AlN) to about 1 over (Nb₂O₅), so whether a level near an edge is in a real film's gap isn't settled.", "check_against_measurements": "We found no measured level of an identified defect in an amorphous nitride. In HSE06, eleven vertical levels in amorphous oxides were 0.9 eV from measured absorption, photoemission and detrapping energies (root mean square), which misses our bar of 0.6, though an absorption also has the attraction that these leave out. The error in a change was 1.2 eV, against 2.1 for predicting none. HSE06's thermodynamic levels in two silicate glasses failed against redox potentials in melts: under 80% of pairs were in order, and changes were worse than predicting none. A melt compensates each charge and these cells don't, and the errors follow the defect's charge, by about 1 eV for each unit.", "definitions": "A level is the Fermi level at which two relaxed charges are equal in energy, whatever barrier lies between them. A vertical level keeps the atoms of its first charge, and has no attraction between electron and hole. Each method's edges are its own highest filled and lowest empty levels of the same cell with nothing added. They can be tail states, and they and the film's own traps can lie on the miscoordinated atoms that a fast quench leaves. U is the level at which a charge gains an electron less that at which it loses one. It is given only at sites where every carrier is on or beside the defect, and the spin on the Pt changes in both steps with no bond between anions made or broken, so its mean needn't be the difference of the mean levels. A carrier counts as spread if under about half of it lies in a sphere of 15 atoms' volume. So small a cell can't hold a shallow, hydrogen-like state. A state with no unpaired electron is spin-restricted. Each method has its own state of each charge, which is the lowest that it found, except that one with a spread carrier has to be 0.7 eV lower to count, and one with a carrier trapped elsewhere 0.5 eV. Charges that weren't tried can be lower, as the film itself can trap further carriers. A bond is any contact within 0.45 Å of the covalent radii's sum that no third atom bridges at over 80°. Formation energies have the Fermi level at the method's own valence edge, and exchange atoms with fcc Pt. They leave out what the glass itself gained, where undoing the defect shows a gain. If the Pt held all the change, its formal valence would be the charge. An atom's spin or share is that in its Voronoi cell.", "charges_tried": ["+3", "+2", "+1", "0", "−1"], "charges_left_out_as_too_large_for_the_cell": ["+4"], "site": "3 of 6", "place_angstrom": [1.26, 0.98, 9.62], "the_host_cells_atoms_by_number_of_bonds_in_r2scan": {"N": {"2": 2, "3": 58, "4": 4}, "Si": {"4": 46, "5": 2}}, "structure_before_relaxing_made_from_the_r2scan_host": {"lattice_angstrom": [[10.363, -0.041, -0.136], [-0.044, 10.863, -0.003], [-0.137, -0.004, 10.615]], "positions_angstrom": {"N1": [3.04, 2.51, 8.43], "N2": [-0.09, 9.05, 1.24], "N3": [1.96, 9.87, 6.26], "N4": [-0.07, 11.38, 4.75], "N5": [0.28, 3.41, 8.57], "N6": [6.81, 1.57, 6.49], "N7": [0.49, 6.35, 8.91], "N8": [5.92, 7.85, 3.99], "N9": [4.31, 0.57, 6.84], "N10": [3.05, 3.86, 4.14], "N11": [4.93, 1.54, 4.39], "N12": [10.06, 4.34, 0.41], "N13": [9.51, 6.53, 1.94], "N14": [2.11, 1.58, 4.83], "N15": [7.26, 5.48, 0.38], "N16": [8.99, 7.84, 4.51], "N17": [4.69, 0.67, 9.92], "N18": [4.78, 9.0, 10.05], "N19": [0.64, 0.8, 7.42], "N20": [9.69, 5.72, 6.24], "N21": [2.15, 7.24, 5.91], "N22": [6.83, 2.34, 9.8], "N23": [4.6, 6.34, 0.4], "N24": [0.63, 3.12, 2.92], "N25": [9.13, 1.8, 0.97], "N26": [2.05, 4.66, 6.71], "N27": [8.69, 7.51, 9.84], "N28": [7.23, 5.23, 6.66], "N29": [8.1, 3.93, 2.38], "N30": [4.66, 8.51, 6.81], "N31": [4.69, 3.41, 6.43], "N32": [3.4, 6.92, 8.5], "N33": [0.88, 5.75, 4.14], "N34": [4.54, 5.79, 5.53], "N35": [4.69, 3.61, 0.44], "N36": [1.81, 2.39, 0.62], "N37": [10.05, 8.76, 7.19], "N38": [7.55, 8.2, 1.79], "N39": [2.55, 10.18, 0.77], "N40": [6.65, 3.65, 4.76], "N41": [8.69, -0.62, 2.88], "N42": [6.31, 1.79, 1.8], "N43": [3.6, 1.41, 2.37], "N44": [8.1, 1.71, 3.92], "N45": [7.56, 7.81, 6.54], "N46": [8.73, 0.95, 8.56], "N47": [0.87, 8.62, 3.64], "N48": [9.04, 2.95, 6.47], "N49": [3.75, 7.38, 2.89], "N50": [0.96, 0.48, 2.42], "N51": [7.62, 5.99, 4.08], "N52": [3.59, 9.48, 4.52], "N53": [2.67, 10.45, 8.66], "N54": [5.63, 10.14, 2.57], "N55": [8.56, 5.0, 8.76], "N56": [6.17, 7.05, 8.76], "N57": [2.23, 7.42, 0.35], "N58": [7.39, 10.55, 0.2], "N59": [5.56, 5.2, 2.7], "N60": [2.22, 4.71, 9.71], "N61": [8.18, 10.38, 5.86], "N62": [0.71, 9.08, 9.41], "N63": [2.53, 4.99, 1.76], "N64": [6.62, 9.94, 8.14], "Si65": [9.86, 1.98, 7.73], "Si66": [3.51, 10.14, 10.1], "Si67": [7.54, 6.21, 9.46], "Si68": [3.42, 2.16, 3.93], "Si69": [7.61, 0.29, 7.33], "Si70": [-0.07, 7.1, 3.56], "Si71": [3.61, 1.02, 8.36], "Si72": [1.25, 0.56, 5.87], "Si73": [4.93, 6.43, 3.76], "Si74": [6.28, 8.32, 7.52], "Si75": [5.98, 10.22, 9.72], "Si76": [1.0, 5.84, 5.91], "Si77": [5.22, 0.94, 2.8], "Si78": [3.81, 9.92, 6.21], "Si79": [7.52, 7.58, 3.44], "Si80": [2.05, 8.69, 4.9], "Si81": [8.7, 0.21, 4.36], "Si82": [7.75, 2.52, 5.39], "Si83": [1.98, 3.71, 8.28], "Si84": [2.07, 6.41, 9.5], "Si85": [8.74, 4.54, 7.14], "Si86": [10.15, 4.77, 9.37], "Si87": [2.92, 3.82, 0.46], "Si88": [9.01, 7.86, 0.9], "Si89": [2.27, 0.89, 1.43], "Si90": [0.0, 9.91, 2.71], "Si91": [6.99, 4.6, 3.44], "Si92": [5.61, 5.08, 0.93], "Si93": [0.8, 1.6, 3.7], "Si94": [5.21, 1.77, 6.05], "Si95": [1.71, 4.5, 3.22], "Si96": [7.26, 9.9, 1.81], "Si97": [1.07, 9.98, 7.97], "Si98": [3.63, 7.11, 6.8], "Si99": [0.2, 2.86, 1.2], "Si100": [5.88, 4.57, 6.0], "Si101": [3.42, 4.32, 5.73], "Si102": [7.94, 2.22, 2.23], "Si103": [5.66, 2.2, 0.15], "Si104": [3.22, 6.58, 1.46], "Si105": [8.75, 5.05, 1.27], "Si106": [8.83, 8.81, 6.04], "Si107": [4.71, 7.31, 9.63], "Si108": [1.38, 8.93, 0.37], "Si109": [10.0, 7.84, 8.69], "Si110": [8.15, 6.4, 5.68], "Si111": [8.03, 1.26, 10.16], "Si112": [4.7, 8.87, 3.36], "Pt113": [1.26, 0.98, 9.62]}}, "gap_in_hse06_ev": 4.19, "gap_in_r2scan_ev": 3.3, "levels": [{"charges": "+3/+2", "above_valence_edge_in_hse06_ev": 0.17, "below_conduction_edge_in_hse06_ev": 4.02, "above_valence_edge_in_r2scan_ev": -0.35}, {"charges": "+2/+1", "above_valence_edge_in_hse06_ev": 0.57, "below_conduction_edge_in_hse06_ev": 3.62, "above_valence_edge_in_r2scan_ev": -0.15}, {"charges": "+1/0", "above_valence_edge_in_hse06_ev": 1.09, "below_conduction_edge_in_hse06_ev": 3.09, "above_valence_edge_in_r2scan_ev": 0.53}, {"charges": "0/−1", "above_valence_edge_in_hse06_ev": 3.03, "below_conduction_edge_in_hse06_ev": 1.15, "above_valence_edge_in_r2scan_ev": 2.69, "notes_on_hse06": ["Here a carrier lies mainly on the film's atoms beyond the defect's first neighbours at charge −1, in a trap that the film has anyway or that the defect made."]}], "vertical_levels": [{"from_charge": "+3", "to_charge": "+2", "above_valence_edge_in_hse06_ev": 1.0, "below_conduction_edge_in_hse06_ev": 3.18}, {"from_charge": "+2", "to_charge": "+1", "above_valence_edge_in_hse06_ev": 2.23, "below_conduction_edge_in_hse06_ev": 1.96}, {"from_charge": "+1", "to_charge": "+2", "above_valence_edge_in_hse06_ev": -0.54, "below_conduction_edge_in_hse06_ev": 4.73, "notes_on_hse06": ["Here it lies within the valence band."]}, {"from_charge": "+1", "to_charge": "0", "above_valence_edge_in_hse06_ev": 2.04, "below_conduction_edge_in_hse06_ev": 2.15}, {"from_charge": "0", "to_charge": "+1", "above_valence_edge_in_hse06_ev": 0.23, "below_conduction_edge_in_hse06_ev": 3.95}], "u_by_charge_in_hse06_ev": {"+2": 0.4, "+1": 0.53}, "states_in_hse06": [{"charge": "+3", "unpaired_electrons": 1, "carriers": "on or beside the defect", "lowest_of_the_charges_tried_at_fermi_levels": "below 0.17 eV", "formation_energy_in_r2scan_ev": 2.81, "correction_included_in_hse06_ev": 2.88, "bonds_of_the_added_Pt": "N at 2.05, N at 2.09, N at 2.13, N at 2.13, N at 2.24 Å", "atoms_with_most_spin": [{"atom": "Pt113", "spin": 0.44}, {"atom": "N1", "spin": 0.39, "from_the_added_atom_angstrom": 2.2, "bonds": "Si at 1.65, Si at 1.67, Pt at 2.24 Å"}], "other_minima": [{"uncorrected_energy_over_this_in_hse06_ev": 0.56, "unpaired_electrons": 3, "carriers": "some trapped elsewhere in the film"}], "unpaired_electrons_tried_in_either_method": [1, 3], "starts": {"HSE06": 2, "r²SCAN": 21}, "largest_force_ev_per_angstrom": 0.015, "relaxed_positions_of_atoms_that_moved_over_0.15_angstrom": {"N1": [3.04, 2.52, 8.27], "N5": [0.34, 3.28, 8.66], "N53": [2.52, 10.71, 8.82], "N62": [0.81, 8.96, 9.37], "Si65": [9.7, 2.01, 7.67], "Si71": [3.77, 1.04, 8.36], "Si83": [2.02, 3.84, 8.21], "Pt113": [1.32, 1.51, 9.3]}}, {"charge": "+2", "unpaired_electrons": 0, "carriers": "on or beside the defect", "lowest_of_the_charges_tried_at_fermi_levels": "above 0.17 eV and below 0.57 eV", "formation_energy_in_r2scan_ev": 2.47, "correction_included_in_hse06_ev": 1.53, "bonds_of_the_added_Pt": "N at 2.05, N at 2.06, N at 2.08, N at 2.29 Å", "other_minima": [{"uncorrected_energy_over_this_in_hse06_ev": 0.07, "unpaired_electrons": 0}, {"uncorrected_energy_over_this_in_hse06_ev": 0.22, "unpaired_electrons": 2}], "unpaired_electrons_tried_in_either_method": [0, 2], "starts": {"HSE06": 3, "r²SCAN": 22}, "largest_force_ev_per_angstrom": 0.053, "relaxed_positions_of_atoms_that_moved_over_0.15_angstrom": {"N1": [2.84, 2.34, 8.45], "N39": [2.46, 10.24, 0.66], "Si71": [3.8, 0.99, 8.29], "Pt113": [1.92, 1.09, 9.84]}}, {"charge": "+1", "unpaired_electrons": 1, "carriers": "on or beside the defect", "lowest_of_the_charges_tried_at_fermi_levels": "above 0.57 eV and below 1.09 eV", "formation_energy_in_r2scan_ev": 2.31, "correction_included_in_hse06_ev": 0.56, "bonds_of_the_added_Pt": "N at 2.01, N at 2.15, N at 2.23, Si at 2.28 Å", "atoms_with_most_spin": [{"atom": "Pt113", "spin": 0.46}, {"atom": "N1", "spin": 0.27, "from_the_added_atom_angstrom": 2.2, "bonds": "Si at 1.65, Si at 1.67, Pt at 2.23 Å"}], "other_minima": [{"uncorrected_energy_over_this_in_hse06_ev": 0.19, "unpaired_electrons": 1}], "unpaired_electrons_tried_in_either_method": [1, 3], "starts": {"HSE06": 2, "r²SCAN": 14}, "largest_force_ev_per_angstrom": 0.044, "relaxed_positions_of_atoms_that_moved_over_0.15_angstrom": {"N36": [1.75, 2.57, 0.74], "N39": [2.66, 9.96, 0.92], "Pt113": [1.77, 1.25, 9.85]}}, {"charge": "0", "unpaired_electrons": 0, "carriers": "on or beside the defect", "lowest_of_the_charges_tried_at_fermi_levels": "above 1.09 eV and below 3.03 eV", "formation_energy_in_r2scan_ev": 2.85, "bonds_of_the_added_Pt": "N at 1.97, N at 2.16, Si at 2.19, N at 2.40 Å", "unpaired_electrons_tried_in_either_method": [0, 2], "starts": {"HSE06": 2, "r²SCAN": 15}, "largest_force_ev_per_angstrom": 0.022, "relaxed_positions_of_atoms_that_moved_over_0.15_angstrom": {"N1": [2.98, 2.46, 8.16], "N36": [1.75, 2.65, 0.76], "N39": [2.73, 9.85, 0.99], "Si89": [2.29, 0.65, 1.42], "Pt113": [1.89, 1.31, 9.96]}}, {"charge": "−1", "unpaired_electrons": 1, "carriers": "some trapped elsewhere in the film", "lowest_of_the_charges_tried_at_fermi_levels": "above 3.03 eV", "formation_energy_in_r2scan_ev": 5.53, "correction_included_in_hse06_ev": -0.15, "bonds_of_the_added_Pt": "N at 1.96, N at 2.16, Si at 2.19, N at 2.38 Å", "atoms_with_most_spin": [{"atom": "Si98", "spin": 0.54, "from_the_added_atom_angstrom": 6.1, "bonds": "N at 1.73, N at 1.78, N at 1.79 Å"}, {"atom": "N34", "spin": 0.12, "from_the_added_atom_angstrom": 7.0, "bonds": "Si at 1.73, Si at 1.75, Si at 1.79 Å"}], "other_minima": [{"uncorrected_energy_over_this_in_hse06_ev": 0.62, "unpaired_electrons": 1, "carriers": "on or beside the defect"}], "unpaired_electrons_tried_in_either_method": [1], "starts": {"HSE06": 2, "r²SCAN": 22}, "largest_force_ev_per_angstrom": 0.025, "relaxed_positions_of_atoms_that_moved_over_0.15_angstrom": {"N1": [2.98, 2.48, 8.19], "N32": [3.23, 7.24, 8.72], "N34": [4.68, 5.62, 5.22], "N36": [1.75, 2.68, 0.74], "N39": [2.73, 9.84, 0.99], "N53": [2.62, 10.56, 8.77], "N57": [2.06, 7.27, 0.49], "Si89": [2.29, 0.63, 1.43], "Si98": [3.54, 7.1, 7.03], "Pt113": [1.9, 1.32, 9.98]}}]}